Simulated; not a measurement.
{"formula": "Bi3SBr7", "space_group": "P3m1", "property": "electric field gradients and quadrupole couplings", "method": {"name": "r²SCAN+rVV10", "program": "dft", "known_error": "In our tests on 74 crystals, 83 quadrupole couplings of various elements lay typically 10% from the measured ones, and within 25% four times in five, though small ones can be far off."}, "notes": ["The gradients are for atoms at rest. Vzz is the tensor's principal value of largest size. A coupling is the size of eQVzz/h, for the isotope's tabulated quadrupole moment Q (Stone, IAEA, INDC(NDS)-0833, 2021, and for Bi arXiv:2503.19488). A site's number counts its element's sites in the structure's order. The gradients are calculated with harder PAW data than usual, which can change the gradients at elements other than Bi by about a tenth.", "Spin–orbit coupling is left out, which can move the gradients at and beside Bi. In our tests it moved some heavy elements' by next to nothing, and Bi's in Bi₂Se₃ by over half.", "The remaining notes are on the crystal's structure and ground state.", "Without spin–orbit coupling, the gap in r²SCAN+rVV10 of a compound of Pb, Bi or Po can be far wider than the real one, as it is in PbTe and Bi₂Te₃.", "With spin–orbit coupling a gap in r²SCAN+rVV10 is usually too narrow, so it needn't be nearer the real one than the gap without."], "structure": {"cell": {"a": 8.17, "c": 6.344}, "sites": [["Bi", "3d", 0.1607, 0.8393, 0], ["S", "1a", 0, 0, 0.2295], ["Br", "1b", "1/3", "2/3", 0.7147], ["Br", "3d", 0.5029, 0.4971, 0.2502], ["Br", "3d", 0.8343, 0.1657, 0.7298]], "relaxed_in": "r²SCAN+rVV10", "starting_structure": "a calculated one, made by putting other elements into a structure from the Materials Project or the Crystallography Open Database and relaxing it with the learned potential PET-OMat"}, "values": {"sites": {"Bi": {"Vzz_1e21_V_per_m2": -19.5, "asymmetry": 0.11, "Vzz_axis": "towards a neighbouring S", "isotope": "209Bi", "quadrupole_coupling_size_MHz": 199, "highest_NQR_line_MHz": 33.1}, "S": {"Vzz_1e21_V_per_m2": -2.36, "asymmetry": 0.0, "isotope": "33S", "quadrupole_coupling_size_MHz": 3.96, "highest_NQR_line_MHz": 1.98}, "Br1": {"Vzz_1e21_V_per_m2": 1.78, "asymmetry": 0.0, "isotope": "79Br", "quadrupole_coupling_size_MHz": 13.3, "highest_NQR_line_MHz": 6.65}, "Br2": {"Vzz_1e21_V_per_m2": -25.3, "asymmetry": 0.24, "isotope": "79Br", "quadrupole_coupling_size_MHz": 189, "highest_NQR_line_MHz": 95.2}, "Br3": {"Vzz_1e21_V_per_m2": -25.4, "asymmetry": 0.25, "isotope": "79Br", "quadrupole_coupling_size_MHz": 190, "highest_NQR_line_MHz": 95.8}}}, "ground_state": {"method": "r²SCAN+rVV10", "program": "dft", "energy_above_hull_meV_per_atom": 15, "magnetic_order": "none"}, "notes_on_the_results": {"notes": ["Among the atoms of Bi, Vzz lies along 3 different directions.", "By Löwdin's projections, Bi's p orbital along the axis of Vzz holds 0.72 electrons, and the two across it 0.67 each on average. These counts move charge from anions to cations, so they compare only between sites with like neighbours, and to about 0.03 electron. In our tests an imbalance of under 0.2 electron followed the gradient poorly."]}, "run_times": {"this_property": ["r²SCAN+rVV10 single point with electric field gradients (11 atoms, 150 k-points, 800 eV cutoff): 2.7 min on 4 vCPUs (Intel Xeon).", "r²SCAN+rVV10 single point (11 atoms, 150 k-points): 67 s on 4 vCPUs (Intel Xeon).", "Together these used 15 vCPU-minutes."]}}